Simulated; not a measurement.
{"formula": "TlAlGeS3", "space_group": "P2_1/m", "property": "point defect", "of": {"defect": "As on Ge's site"}, "method": {"name": "HSE06 supercell at one k-point, with the atoms held where r²SCAN left them after a search in PBEsol, and corrected for its size", "program": "VASP 6.6.1, with our DFT code for the band gap and the permittivities, our DFT code for the step to the valence-band top, and pydefect 0.10.1 for the correction", "known_error": "Twenty donors' levels were 0.13 eV from measured ones on average, but the eight deeper than 0.1 eV were 0.3 off and the worst 1.2. Any check of this hybrid's levels against measurement, here or in the notes, used r²SCAN's step from the supercell's highest filled level to the valence-band top. None was repeated with the hybrid's own step, which is used here. That step is calculated in our DFT code, and is taken to be the same in VASP."}, "notes": ["Charges from +1 to −1 were calculated, in a supercell of 48 atoms whose images lie 10.5 Å apart. There, at one mean-value k-point, away from Γ, VASP relaxed twelve defect structures with PBEsol, and then, with r²SCAN, the best at each charge that the defect held. A relaxation stops, often at its first step in the second functional, once it is predicted to gain under 4 meV more in the first or 8 meV in the second, and that gain is counted. One that runs out of steps may have up to 50 meV left. The size correction (after Kumagai and Oba) uses a static permittivity of 14 to 29 by axis.", "Only the nearest neighbours are listed, so longer bonds may be left out.", "The remaining notes are on the crystal's structure and ground state.", "With spin–orbit coupling a gap in r²SCAN is usually too narrow, so it needn't be nearer the real one than the gap without."], "caution": "The crystal's structure or ground state is in some doubt; see the notes after the results.", "structure": {"cell": {"a": 8.073, "b": 3.593, "c": 10.081, "beta": 110.19}, "sites": [["Tl", "2e", 0.2228, 0.25, 0.2556], ["Al", "2e", 0.6257, 0.25, 0.1481], ["Ge", "2e", 0.1456, 0.25, 0.5592], ["S", "2e", 0.152, 0.25, 0.7917], ["S", "2e", 0.5937, 0.25, 0.9055], ["S", "2e", 0.6422, 0.25, 0.3962]], "relaxed_in": "r²SCAN", "starting_structure": "a calculated one from the Open Quantum Materials Database"}, "values": {"host_band_gap_eV": 1.11, "stable_charges": [1, -1], "transition_levels": [{"charges": "+1/-1", "above_valence_band_eV": 0.62, "below_conduction_band_eV": 0.49}]}, "ground_state": {"method": "r²SCAN", "program": "our DFT code", "energy_above_hull_meV_per_atom": 59, "magnetic_order": "none"}, "notes_on_the_results": {"notes": ["VASP then ran HSE06 on three of the defect's structures and on the perfect cell, with the atoms held. Those are the states that were stable in r²SCAN or might become so, and the hybrid hasn't tested any other charge. The valence-band top is the perfect cell's highest level, moved by HSE06's own step from its k-point to the true top, and the gap of 1.1 eV is HSE06's by our DFT code. These values leave out spin–orbit coupling, which narrows the ground state's gap by 0.20 eV. The step from the perfect cell's highest filled level to the valence-band top is 0.22 eV, by two HSE06 runs in our DFT code on r²SCAN's structures: the perfect supercell at its one k-point, and the crystal's own cell on a k-mesh. Having only one k-point shifts that level, usually downwards through the exact exchange, and counting the step from it cancels that error.", "As the Fermi level rises through the gap, the defect's charge goes from +1 to −1. (+1/−1) lies 0.62 eV above the valence-band top and 0.49 eV below the conduction-band bottom. It takes more than one electron at once (negative U), and there the charge 0 lies 0.32 eV higher.", "Counting from the valence-band top, the study from r²SCAN's energies, in the same gap, has (+1/−1) at 0.54 eV.", "At a charge of +1, it has 3 S at 2.25 to 2.35 Å, where Ge had 3 S at 2.33 to 2.42 Å. At a charge of −1, it has 2 S at 2.32 Å, where Ge had 3 S at 2.33 to 2.42 Å (of which 1 S is now 3.66 Å away), and lies 1.0 Å off the site, and one Tl atom has moved 1.4 Å away from the defect's site.", "The remaining notes are on the crystal's structure and ground state.", "Without spin–orbit coupling, a narrow gap in r²SCAN of a compound of Sb, Te, Hg or Tl can be too wide as well as too narrow."]}, "run_times": {"this_property": ["Our DFT code, r²SCAN single point, 2 runs (12 atoms): 10 s (40 k-points) and 19 s (144 k-points) on 4 vCPUs (Intel Xeon).", "Our DFT code, HSE06 single point with band energies (12 atoms, 70 k-points, bands at 5 k-points): 5.9 min on 16 vCPUs (Intel Xeon).", "Our DFT code, r²SCAN single point with band energies (12 atoms, 70 k-points, bands at 4 k-points): 11 s on 4 vCPUs (Intel Xeon).", "Our DFT code, r²SCAN DFPT Γ-point phonons, permittivity and Born charges with their ground state (12 atoms, 72 k-points, further k-points of its own for the field's response): 58 s on 16 vCPUs (AMD EPYC).", "Our DFT code, r²SCAN DFPT Γ-point phonons with their ground state (12 atoms, 336 k-points): 74 s on 16 vCPUs (Intel Xeon).", "pydefect, finite-size charge corrections, 13 runs: 2 to 3 s each on 4 vCPUs, summing to 28 s.", "Our DFT code, HSE06 single point of the perfect supercell for the step to the valence-band top (48 atoms, 1 k-point): 27 s on 16 vCPUs (Intel Xeon).", "Our DFT code, HSE06 single point with band edges for the step to the valence-band top (12 atoms, 84 k-points): 31 s on 16 vCPUs (Intel Xeon).", "Its runs, timed or not, include those on the perfect crystal, and the semilocal search for the defect's structures."]}}